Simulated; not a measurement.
{"formula": "NbFeRuIr", "space_group": "Pmmm", "property": "Bader charges", "method": {"name": "r²SCAN, with Bader's analysis of the density", "program": "our DFT code", "known_error": "In our tests on over 100 crystals, our DFT code's and VASP's mean charges of an element differed by 0.01 e in the median, and by about 0.3 e at most, in perchlorates, where our DFT code's match a calculation with all the electrons."}, "notes": ["A Bader charge is not an oxidation state: in a salt it's usually smaller, and in an alloy it also counts how the atoms share the space.", "Our own script averages the atoms' charges, and gives any maximum of the density on a bond between two like atoms of a non-metal or metalloid to those atoms.", "Electrons between the atoms, as in an electride, count as an atom's unless the density has a maximum there.", "The values leave out spin–orbit coupling.", "The remaining notes are on the crystal's structure and ground state.", "r²SCAN puts the magnetic metals Cr, Fe and Co too low in energy beside many of their compounds, so one that has been made can seem unstable, most of all where that element is among its competing phases.", "r²SCAN can give a metal moments that are too large, or that the real one lacks, and can choose the wrong order."], "structure": {"cell": {"a": 3.565, "b": 3.964, "c": 4.061}, "sites": [["Nb", "1a", 0, 0, 0], ["Fe", "1g", 0, 0.5, 0.5], ["Ru", "1f", 0.5, 0.5, 0], ["Ir", "1d", 0.5, 0, 0.5]], "relaxed_in": "r²SCAN", "starting_structure": "a calculated one from the Alexandria database"}, "values": {"mean_charges_e": {"Nb": 1.4, "Fe": 0.41, "Ru": -0.59, "Ir": -1.22}, "mean_basin_volumes_Å3": {"Nb": 11.9, "Fe": 10.8, "Ru": 16.0, "Ir": 18.7}}, "ground_state": {"method": "r²SCAN", "program": "our DFT code", "energy_above_hull_meV_per_atom": 67, "magnetic_order": "antiferromagnetic"}, "run_times": {"this_property": ["Our DFT code, r²SCAN single point with Bader charges (8 atoms, 800 k-points, spin-polarised): 41 s on 16 vCPUs (AMD EPYC)."]}}